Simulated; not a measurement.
{"formula": "C15H16Cl2N2Pd", "space_group": "P-1", "property": "electric field gradients and quadrupole couplings", "method": {"name": "r²SCAN+rVV10", "program": "dft", "known_error": "In our tests on 74 crystals, 83 quadrupole couplings of various elements lay typically 10% from the measured ones, and within 25% four times in five, though small ones can be far off."}, "notes": ["The gradients are for atoms at rest. Vzz is the tensor's principal value of largest size. A coupling is the size of eQVzz/h, for the isotope's tabulated quadrupole moment Q (Stone, IAEA, INDC(NDS)-0833, 2021). A site's number counts its element's sites in the structure's order.", "Our tests had no ²H, and no ¹⁴N in a molecule. Where water or a CH₃, NH₃ or NH₄ group turns, a measured coupling is an average, and can be far smaller.", "The remaining notes are on the crystal's structure and ground state.", "In a crystal of molecules, the gap in r²SCAN+rVV10 was typically 35 to 45% narrower than by G₀W₀ in our tests."], "caution": "Some of these results are doubtful; see the notes after them.", "values": {"sites": {"N1": {"Vzz_1e21_V_per_m2": -4.12, "asymmetry": 0.58, "isotope": "14N", "quadrupole_coupling_size_MHz": 2.04, "highest_NQR_line_MHz": 1.82}, "N2": {"Vzz_1e21_V_per_m2": -3.29, "asymmetry": 0.79, "isotope": "14N", "quadrupole_coupling_size_MHz": 1.63, "highest_NQR_line_MHz": 1.54}, "H1": {"Vzz_1e21_V_per_m2": 2.76, "asymmetry": 0.05, "isotope": "2H", "quadrupole_coupling_size_MHz": 0.191, "highest_NQR_line_MHz": 0.146}, "H2": {"Vzz_1e21_V_per_m2": 2.86, "asymmetry": 0.07, "isotope": "2H", "quadrupole_coupling_size_MHz": 0.198, "highest_NQR_line_MHz": 0.152}, "H3": {"Vzz_1e21_V_per_m2": 2.78, "asymmetry": 0.06, "isotope": "2H", "quadrupole_coupling_size_MHz": 0.192, "highest_NQR_line_MHz": 0.147}, "H4": {"Vzz_1e21_V_per_m2": 3.15, "asymmetry": 0.09, "isotope": "2H", "quadrupole_coupling_size_MHz": 0.218, "highest_NQR_line_MHz": 0.169}, "H5": {"Vzz_1e21_V_per_m2": 2.77, "asymmetry": 0.06, "isotope": "2H", "quadrupole_coupling_size_MHz": 0.191, "highest_NQR_line_MHz": 0.146}, "H6": {"Vzz_1e21_V_per_m2": 2.84, "asymmetry": 0.08, "isotope": "2H", "quadrupole_coupling_size_MHz": 0.196, "highest_NQR_line_MHz": 0.151}, "H7": {"Vzz_1e21_V_per_m2": 2.7, "asymmetry": 0.05, "isotope": "2H", "quadrupole_coupling_size_MHz": 0.186, "highest_NQR_line_MHz": 0.142}, "H8": {"Vzz_1e21_V_per_m2": 2.83, "asymmetry": 0.05, "isotope": "2H", "quadrupole_coupling_size_MHz": 0.196, "highest_NQR_line_MHz": 0.149}, "H9": {"Vzz_1e21_V_per_m2": 2.7, "asymmetry": 0.07, "isotope": "2H", "quadrupole_coupling_size_MHz": 0.187, "highest_NQR_line_MHz": 0.143}, "H10": {"Vzz_1e21_V_per_m2": 2.78, "asymmetry": 0.08, "isotope": "2H", "quadrupole_coupling_size_MHz": 0.192, "highest_NQR_line_MHz": 0.148}, "H11": {"Vzz_1e21_V_per_m2": 2.8, "asymmetry": 0.06, "isotope": "2H", "quadrupole_coupling_size_MHz": 0.193, "highest_NQR_line_MHz": 0.148}, "H12": {"Vzz_1e21_V_per_m2": 2.74, "asymmetry": 0.07, "isotope": "2H", "quadrupole_coupling_size_MHz": 0.189, "highest_NQR_line_MHz": 0.145}, "H13": {"Vzz_1e21_V_per_m2": 2.75, "asymmetry": 0.05, "isotope": "2H", "quadrupole_coupling_size_MHz": 0.19, "highest_NQR_line_MHz": 0.145}, "H14": {"Vzz_1e21_V_per_m2": 2.77, "asymmetry": 0.07, "isotope": "2H", "quadrupole_coupling_size_MHz": 0.192, "highest_NQR_line_MHz": 0.147}, "H15": {"Vzz_1e21_V_per_m2": 2.84, "asymmetry": 0.08, "isotope": "2H", "quadrupole_coupling_size_MHz": 0.196, "highest_NQR_line_MHz": 0.151}, "H16": {"Vzz_1e21_V_per_m2": 2.86, "asymmetry": 0.06, "isotope": "2H", "quadrupole_coupling_size_MHz": 0.198, "highest_NQR_line_MHz": 0.151}, "Pd": {"Vzz_1e21_V_per_m2": null}, "C1": {"Vzz_1e21_V_per_m2": 3.18, "asymmetry": 0.09}, "C2": {"Vzz_1e21_V_per_m2": 2.91, "asymmetry": 0.41}, "C3": {"Vzz_1e21_V_per_m2": 2.96, "asymmetry": 0.19}, "C4": {"Vzz_1e21_V_per_m2": 2.42, "asymmetry": 0.46}, "C5": {"Vzz_1e21_V_per_m2": 3.1, "asymmetry": 0.16}, "C6": {"Vzz_1e21_V_per_m2": 4.08, "asymmetry": 0.01}, "C7": {"Vzz_1e21_V_per_m2": 3.38, "asymmetry": 0.13}, "C8": {"Vzz_1e21_V_per_m2": 2.65, "asymmetry": 0.31}, "C9": {"Vzz_1e21_V_per_m2": 3.53, "asymmetry": 0.13}, "C10": {"Vzz_1e21_V_per_m2": 3.1, "asymmetry": 0.36}, "C11": {"Vzz_1e21_V_per_m2": -2.51, "asymmetry": 0.87}, "C12": {"Vzz_1e21_V_per_m2": 2.67, "asymmetry": 0.32}, "C13": {"Vzz_1e21_V_per_m2": 3.12, "asymmetry": 0.22}, "C14": {"Vzz_1e21_V_per_m2": -2.55, "asymmetry": 0.87}, "C15": {"Vzz_1e21_V_per_m2": 2.51, "asymmetry": 0.44}, "Cl1": {"Vzz_1e21_V_per_m2": 18.9, "asymmetry": 0.14, "Vzz_axis": "towards a neighbouring Pd", "isotope": "35Cl", "quadrupole_coupling_size_MHz": 37.3, "highest_NQR_line_MHz": 18.7}, "Cl2": {"Vzz_1e21_V_per_m2": 16.1, "asymmetry": 0.03, "Vzz_axis": "towards a neighbouring Pd", "isotope": "35Cl", "quadrupole_coupling_size_MHz": 31.8, "highest_NQR_line_MHz": 15.9}}}, "structure": {"cell": {"a": 7.521, "b": 9.087, "c": 11.882, "alpha": 82.48, "beta": 77.53, "gamma": 70.17}, "sites": [["N", "2i", 0.1069, 0.1741, 0.0723], ["N", "2i", 0.3911, 0.6657, 0.6935], ["H", "2i", 0.0212, 0.3401, 0.9364], ["H", "2i", 0.0328, 0.7225, 0.3944], ["H", "2i", 0.0661, 0.8413, 0.1945], ["H", "2i", 0.0874, 0.0886, 0.0329], ["H", "2i", 0.162, 0.3862, 0.0205], ["H", "2i", 0.1421, 0.926, 0.6247], ["H", "2i", 0.1564, 0.5099, 0.5375], ["H", "2i", 0.1871, 0.0687, 0.4345], ["H", "2i", 0.2721, 0.2388, 0.9184], ["H", "2i", 0.2408, 0.014, 0.1966], ["H", "2i", 0.2716, 0.2844, 0.6713], ["H", "2i", 0.3018, 0.1899, 0.1689], ["H", "2i", 0.3581, 0.7237, 0.0499], ["H", "2i", 0.3995, 0.0423, 0.0675], ["H", "2i", 0.3868, 0.5145, 0.8977], ["H", "2i", 0.4852, 0.9681, 0.289], ["Pd", "2i", 0.1425, 0.7457, 0.8107], ["C", "2i", 0.1427, 0.2924, 0.981], ["C", "2i", 0.1591, 0.6728, 0.3299], ["C", "2i", 0.1787, 0.7385, 0.2197], ["C", "2i", 0.2691, 0.8805, 0.5596], ["C", "2i", 0.2728, 0.1004, 0.13], ["C", "2i", 0.2809, 0.4599, 0.4718], ["C", "2i", 0.2955, 0.9592, 0.454], ["C", "2i", 0.3014, 0.5344, 0.3623], ["C", "2i", 0.3444, 0.67, 0.1372], ["C", "2i", 0.3994, 0.2365, 0.6073], ["C", "2i", 0.4119, 0.74, 0.5876], ["C", "2i", 0.42, 0.3207, 0.4986], ["C", "2i", 0.4633, 0.9016, 0.3703], ["C", "2i", 0.4696, 0.4657, 0.2787], ["C", "2i", 0.4864, 0.5379, 0.1656], ["Cl", "2i", 0.0205, 0.577, 0.7488], ["Cl", "2i", 0.2511, 0.9262, 0.8723]], "relaxed_in": "r²SCAN+rVV10", "starting_structure": "a measured one from the Crystallography Open Database"}, "ground_state": {"method": "r²SCAN+rVV10", "program": "dft", "energy_above_hull_meV_per_atom": 181, "magnetic_order": "none"}, "notes_on_the_results": {"notes": ["In 10²¹ V/m², Vzz comes out as −9.72 (asymmetry 0.02) at Pd. That isn't given as a value, since it's what is left of large parts that cancel, on which our codes have disagreed.", "By Löwdin's projections, Cl1's p orbital along the axis of Vzz holds 1.64 electrons, and the two across it 1.96 each on average; Cl2's p orbital along the axis of Vzz holds 1.68 electrons, and the two across it 1.94 each on average. These counts move charge from anions to cations, so they compare only between sites with like neighbours, and to about 0.03 electron. In our tests such counts followed large changes of a gradient, but not always those of about 10%.", "Where the asymmetry is near 1, Vzz's sign and axis say little."]}, "run_times": {"this_property": ["r²SCAN+rVV10 single point with electric field gradients (72 atoms, 60 k-points): 24 s on 16 vCPUs (AMD EPYC).", "r²SCAN+rVV10 single point (72 atoms, 60 k-points): 88 s on 16 vCPUs (Intel Xeon).", "Together these used 30 vCPU-minutes."]}}